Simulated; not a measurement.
{"formula": "RbAcSe2", "space_group": "R-3m", "property": "effective masses", "method": {"name": "r²SCAN+rVV10 without spin–orbit coupling or phonons, as the bare bands' conductivity masses, averaged over each edge's carriers at 300 K", "program": "The DFT code and BoltzTraP2 26.3.1", "known_error": "In our tests against HSE06 with spin–orbit coupling, r²SCAN's mean masses were 8% off for the electrons of 12 semiconductors and 13% off for the holes of nine, which were mostly too light."}, "notes": ["A carrier's mass is the harmonic mean over directions.", "The distance to the next band is the least at one k-point, among the states within 0.1 eV of the edge.", "Spin–orbit coupling on its heavy atoms can change the masses markedly.", "Spin–orbit coupling splits a degenerate valence top, and can make the holes' density-of-states mass lighter.", "Coordinates of k are in the reciprocal axes of the conventional cell.", "The remaining notes are on the crystal's structure and ground state.", "The gap in r²SCAN+rVV10 is typically 20 to 30% too narrow, by our tests.", "With spin–orbit coupling a gap in r²SCAN+rVV10 is usually too narrow, so it needn't be nearer the real one than the gap without."], "values": {"electron_mass_mₑ": 0.56, "electron_masses_by_direction_mₑ": {"in the ab plane": 0.53, "along c": 0.62}, "electron_density_of_states_mass_mₑ": 1.3, "effective_density_of_conduction_states_at_300_K_per_cm3": 3.9e+19, "conduction_bottom_at": "zone-boundary point k = (0, 0.5, 1)", "distance_to_the_next_conduction_band_eV": 2.07, "hole_mass_mₑ": 1.6, "hole_masses_by_direction_mₑ": {"in the ab plane": 1.2, "along c": 3.5}, "hole_density_of_states_mass_mₑ": 2.8, "effective_density_of_valence_states_at_300_K_per_cm3": 1.2e+20, "valence_top_at": "Γ", "distance_to_the_next_valence_band_eV": 0.0}, "structure": {"cell": {"a": 4.579, "c": 23.722}, "sites": [["Rb", "3a", 0, 0, 0], ["Ac", "3b", 0, 0, 0.5], ["Se", "6c", 0, 0, 0.2371]], "relaxed_in": "r²SCAN+rVV10", "starting_structure": "a calculated one from the Alexandria database"}, "ground_state": {"method": "r²SCAN+rVV10", "program": "dft", "energy_above_hull_meV_per_atom": 0, "magnetic_order": "none"}, "notes_on_the_results": {"notes": ["Two bands meet at the valence top, to within 5 meV."]}, "run_times": {"this_property": ["r²SCAN+rVV10 single point with band energies, 4 runs (4 atoms, 64 k-points): from 10 s (bands at 48 k-points) to 25 s (bands at 262 k-points) on 4 vCPUs (AMD EPYC), summing to 70 s.", "r²SCAN+rVV10 single point with band energies, 2 runs (4 atoms, 64 k-points, bands at 320 k-points): 11 to 13 s each on 16 vCPUs (Intel Xeon).", "BoltzTraP2, band interpolation and Boltzmann transport (4 atoms, 4 bands, 728 irreducible k-points): 24 s on 4 vCPUs (AMD EPYC).", "Together these used 13 vCPU-minutes."]}}